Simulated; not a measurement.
{"title": "W dissolved in TiSi", "series": ["Guests in TiSi, between the sites", "Guests in TiSi, on the Si site", "Guests in TiSi, on the Ti site", "W in silicides, between the sites", "W in silicides, on a metal's site", "W in silicides, on a non-metal's site"], "method": "Plane-wave PAW DFT in our DFT code, in a neutral periodic cell of the ideal crystal, of fixed size, at 0 K, with no zero-point energy or spin–orbit coupling. The learned potential PET-MAD-S 1.6 proposed starting structures, and gives none of the values. r²SCAN relaxed them with quicker settings: a 2×2×2 k-mesh, a smearing of 0.2 eV, coarser grids, larger cores for a host's late metals, and plane waves that fade out around 390 eV. r²SCAN's energies are single points at those structures, on a 6×6×5 mesh (interpolated from a coarser one) with that cutoff at 390 eV and a search for lower electronic and magnetic states, and are extrapolated from a smearing of 0.1 eV to none. PBEsol, RPBE and optB86b-vdW gave single points on the coarse mesh, with spin only where r²SCAN has moments and with those structures stretched to each one's own lattice, and take r²SCAN's correction for the mesh.", "definitions": "A solution energy is that of putting one guest atom in the crystal, and is positive where that costs energy. The guest comes from body-centred cubic W. A removed host atom goes to a reservoir at either of two limits. Each is where the host meets that pure element (hexagonal close-packed Ti; diamond-cubic Si) or, if that comes first, where the other element's vacancies cost nothing. Each method has its own limits, which are named as in r²SCAN. These are outer bounds, which ignore antisites, the host's other compounds and any that the guest would form. A relaxation volume is by how much the defect would swell the crystal at a fixed shape (which the bulk modulus also assumes), from the cell's pressure. The strain energy is roughly what that swelling would take off the solution energy, and hasn't been taken off. A route's highest saddle includes the making of any vacancy, and so is its activation energy in equilibrium, along its easiest direction. Routes and sites that aren't listed aren't compared, and may be lower.", "known_errors": "These solution energies haven't been checked against measurements. Interstitials' barriers in compounds haven't been checked against measurements. In compounds, activation energies were on average 51% off the measured ones, and 9 of 10 were too high. That misses our mark for the values. In tests, a final mesh 1.6 times as dense moved 9 solution energies by 0.03 eV on average (0.9% of their size, and 0.06 eV at most). Cells of twice the size moved 15 solution energies by 0.05 eV on average (1.4% of their size, and 0.19 eV at most). VASP in our DFT code's place moved 9 solution energies by 0.01 eV on average (0.3% of their size, and 0.03 eV at most).", "doubts": ["Some of these results are doubtful; see the notes after them."], "host": {"name": "TiSi", "structure": "FeB type", "space_group": "Pnma (62)", "r²SCAN lattice constants, Å": [6.507, 3.631, 4.99], "r²SCAN bulk modulus, GPa": 155, "supercell": "96 sites, at least 11.91 Å from their images", "formation energy, eV per atom": {"r²SCAN": -0.81, "PBEsol": -0.85, "RPBE": -0.74, "optB86b-vdW": -0.77}, "r²SCAN mean Bader charges, e": {"Ti": 1.26, "Si": -1.26}, "r²SCAN chemical potentials, in eV from the pure elements'": {"Ti-rich": {"Ti": 0.0, "Si": -1.61}, "Si-rich": {"Ti": -1.61, "Si": 0.0}}}, "sites": {"on the Ti site": {"solution energy, eV": {"against pure Ti": {"r²SCAN": 1.54, "PBEsol": 1.45, "RPBE": 1.46, "optB86b-vdW": 1.5}, "Ti-rich": {"r²SCAN": 1.54, "PBEsol": 1.45, "RPBE": 1.46, "optB86b-vdW": 1.5}, "Si-rich": {"r²SCAN": -0.07, "PBEsol": -0.26, "RPBE": -0.02, "optB86b-vdW": -0.05}}, "agreement": "r²SCAN, PBEsol, RPBE and optB86b-vdW put its value against pure Ti from 1.45 to 1.54 eV, a spread of 6% of r²SCAN's value.", "in r²SCAN": {"guest's nearest atoms' distances, Å": {"Si": [2.54, 2.57, 2.57, 2.58, 2.58, 2.72, 2.75], "Ti": [3.18, 3.18, 3.23, 3.23, 3.23, 3.23]}, "guest's Bader charge, e": 0.2, "guest's Bader volume, Å³": 17.8, "guest's moment, μB": 0.0, "relaxation volume, Å³": -2.8, "those distances in the perfect crystal, Å": {"Si": [2.56, 2.57, 2.57, 2.57, 2.57, 2.72, 2.76], "Ti": [3.19, 3.19, 3.23, 3.23, 3.23, 3.23]}, "guest's distance from the site, Å": 0.0, "largest move of a host atom, Å": 0.02, "strain energy of the fixed cell, eV": 0.0, "atoms around the guest (x y z from it, Å)": "Si -0.85 0.00 -2.40; Si 1.82 -1.81 0.08; Si 1.82 1.81 0.09; Si -1.43 1.82 1.14; Si -1.43 -1.82 1.14; Si -0.85 0.00 2.58; Si 2.39 0.00 -1.36; Ti -2.28 1.81 -1.27; Ti -2.28 -1.81 -1.27; Ti 0.96 1.82 -2.49; Ti 0.96 -1.82 -2.49; Ti 0.97 -1.81 2.50; Ti 0.97 1.81 2.50; Ti -3.24 0.00 1.21; Ti 3.23 0.00 1.22"}}, "on the Si site": {"solution energy, eV": {"against pure Si": {"r²SCAN": 3.34, "PBEsol": 3.4, "RPBE": 3.1, "optB86b-vdW": 3.18}, "Ti-rich": {"r²SCAN": 1.73, "PBEsol": 1.69, "RPBE": 1.62, "optB86b-vdW": 1.64}, "Si-rich": {"r²SCAN": 3.34, "PBEsol": 3.4, "RPBE": 3.1, "optB86b-vdW": 3.18}}, "agreement": "r²SCAN, PBEsol, RPBE and optB86b-vdW put its value against pure Si from 3.10 to 3.40 eV, a spread of 9% of r²SCAN's value.", "in r²SCAN": {"guest's nearest atoms' distances, Å": {"Ti": [2.52, 2.56, 2.56, 2.69, 2.69, 2.74, 3.08], "Si": [2.53, 2.53, 2.85]}, "guest's Bader charge, e": -1.0, "guest's Bader volume, Å³": 21.5, "guest's moment, μB": 0.0, "relaxation volume, Å³": 8.0, "those distances in the perfect crystal, Å": {"Si": [2.39, 2.39], "Ti": [2.56, 2.57, 2.57, 2.57, 2.57, 2.72, 2.76]}, "guest's distance from the site, Å": 0.37, "largest move of a host atom, Å": 0.25, "strain energy of the fixed cell, eV": 0.02, "atoms around the guest (x y z from it, Å)": "Ti 0.50 0.00 -2.47; Si -0.88 1.82 1.51; Si -0.88 -1.82 1.51; Ti 1.52 -2.05 0.22; Ti 1.52 2.05 0.22; Ti -1.73 -1.79 -1.03; Ti -1.73 1.79 -1.03; Ti 0.47 0.00 2.70; Si 2.70 0.00 -0.90; Ti -2.71 0.00 1.45"}}, "added, as an interstitial": {"solution energy, eV": {"r²SCAN": 5.92, "PBEsol": 5.72, "RPBE": 5.46, "optB86b-vdW": 5.64}, "agreement": "r²SCAN, PBEsol, RPBE and optB86b-vdW put it from 5.46 to 5.92 eV, a spread of 8% of r²SCAN's value.", "in r²SCAN": {"form": "The guest is on a site of Si, 0.54 Å from its centre. An atom of Si (2.4 Å from the guest) lies off the sites, 2.29 Å from an atom of Ti.", "guest's nearest atoms' distances, Å": {"Si": [2.36, 2.53, 2.53, 2.73], "Ti": [2.52, 2.52, 2.66, 2.69]}, "guest's Bader charge, e": -0.49, "guest's Bader volume, Å³": 19.2, "guest's moment, μB": 0.0, "relaxation volume, Å³": 25.6, "atoms around the guest (x y z from it, Å)": "Si 1.66 0.00 1.68; Ti -1.39 -2.10 -0.16; Ti -1.39 2.10 -0.16; Si 1.03 -1.83 -1.41; Si 1.03 1.83 -1.41; Ti -0.30 0.00 -2.64; Ti -0.55 0.00 2.63; Si -2.56 0.00 0.95; Ti 2.86 0.00 -1.35; Ti 2.01 -2.18 1.08; Ti 2.01 2.18 1.08", "strain energy of the fixed cell, eV": 0.22}}}, "compared": {"Ti-rich": {"lowest of these sites": {"r²SCAN": "Ti site", "PBEsol": "Ti site", "RPBE": "Ti site", "optB86b-vdW": "Ti site"}, "each route's highest saddle over the guest on its lowest site, eV": {"as an interstitial": {"r²SCAN": 5.58, "PBEsol": 5.31, "RPBE": 5.23, "optB86b-vdW": 5.2}, "by Ti vacancies": {"r²SCAN": 7.26, "PBEsol": 7.29, "RPBE": 6.62, "optB86b-vdW": 6.91}}, "lowest of these routes": {"r²SCAN": "as an interstitial", "PBEsol": "as an interstitial", "RPBE": "as an interstitial", "optB86b-vdW": "as an interstitial"}}, "Si-rich": {"lowest of these sites": {"r²SCAN": "Ti site", "PBEsol": "Ti site", "RPBE": "Ti site", "optB86b-vdW": "Ti site"}, "each route's highest saddle over the guest on its lowest site, eV": {"as an interstitial": {"r²SCAN": 7.19, "PBEsol": 7.02, "RPBE": 6.71, "optB86b-vdW": 6.74}, "by Ti vacancies": {"r²SCAN": 5.65, "PBEsol": 5.58, "RPBE": 5.15, "optB86b-vdW": 5.37}}, "lowest of these routes": {"r²SCAN": "by Ti vacancies", "PBEsol": "by Ti vacancies", "RPBE": "by Ti vacancies", "optB86b-vdW": "by Ti vacancies"}}}, "notes_on_the_results": {"doubts": ["The route as an interstitial has doubts, which its own record lists."]}, "run_times": ["r²SCAN relaxation of the perfect supercell, in our DFT code (96 atoms): 67 s on 16 vCPUs (AMD EPYC).", "r²SCAN single points at the full cutoff, on the fine mesh with a search for lower electronic states, and on the coarse mesh, in our DFT code, 10 runs (96 to 97 atoms): 19 to 45 s each on one H100.", "single points in PBEsol, RPBE, optB86b-vdW, in our DFT code, 4 runs (96 to 97 atoms): 13 to 61 s each on one H100.", "relaxations of a reference crystal or molecule in each functional, in our DFT code, 8 runs (1 to 8 atoms): 4 to 53 s each on 8 vCPUs (AMD EPYC).", "a search for single sites' forms with the learned potential PET-MAD-S 1.6, which only proposes structures, 2 runs (96 atoms): 90 to 123 s each on 4 vCPUs (AMD EPYC).", "r²SCAN relaxations of one site, in our DFT code, 2 runs (96 atoms): 176 to 201 s each on 8 vCPUs (AMD EPYC 9755).", "a search for forms and paths with the learned potential PET-MAD-S 1.6, which only proposes structures, 2 runs (97 atoms): 1,835 to 2,266 s each on 8 vCPUs (AMD EPYC, Intel Xeon).", "a stretch of the search for the lowest path, which is many r²SCAN relaxations and elastic bands, in our DFT code (97 atoms): 2,247 s on one H100."]}